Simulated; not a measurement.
{"formula": "CsCeHgTe3", "space_group": "Cmcm", "property": "band gap", "method": {"name": "HSE06, without phonons or spin–orbit coupling", "program": "dft", "known_error": "We have no test on such magnets, and in our tests on 44 magnetic insulators of 3d metals HSE06 missed the measured gap by 0.7 eV on average."}, "notes": ["Whether the gap is direct is judged in the zone of the magnetic cell, which is twice as large as the crystal's primitive cell and folds its bands.", "Spin–orbit coupling, which is left out, splits a partly filled f shell, and may change this gap markedly.", "The remaining notes are on the crystal's structure and ground state.", "r²SCAN leaves the 4f electron of trivalent Ce at the Fermi level, which can make an insulator a metal. A partly filled 4f shell has several states in r²SCAN, and a calculation can end in one that is up to 0.1 eV per atom above the lowest.", "r²SCAN+rVV10 can choose the wrong magnetic order, or give one to a crystal that really has none."], "values": {"band_gap_eV": 1.87, "gap_type": "direct", "least_direct_gap_eV": 1.87, "band_gap_with_spin_orbit_eV": null}, "structure": {"cell": {"a": 4.612, "b": 16.615, "c": 12.019}, "sites": [["Cs", "4c", 0, 0.2516, 0.25], ["Ce", "4a", 0, 0, 0], ["Hg", "4c", 0, 0.543, 0.25], ["Te", "4c", 0, 0.9343, 0.25], ["Te", "8f", 0, 0.3702, 0.5502]], "relaxed_in": "r²SCAN+rVV10", "starting_structure": "a calculated one from the Open Quantum Materials Database"}, "ground_state": {"method": "r²SCAN+rVV10", "program": "dft", "energy_above_hull_meV_per_atom": 0, "band_gap_eV": 0.84, "band_gap_with_spin_orbit_eV": 0.78, "magnetic_order": "antiferromagnetic"}, "notes_on_the_results": {"notes": ["HSE06 with spin–orbit coupling isn't set up here for magnets. The change that the coupling makes in r²SCAN+rVV10 would leave a gap of 1.82 eV, but what it does to this partly filled shell there needn't hold in HSE06."]}, "run_times": {"this_property": ["HSE06 single point with band energies (24 atoms, 6 k-points, bands at 7 k-points, spin-polarised): 24 min on 32 vCPUs (Intel Xeon)."]}}